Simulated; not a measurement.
{"material": "amorphous In₇₉Sn₁₅Zn₆ oxide", "family": "amorphous oxide semiconductors", "design": {"base": "In", "second": "Sn", "second_percent": 15, "third": "Zn", "third_percent": 6, "fourth": null, "fourth_percent": 0}, "nominal_atomic_percent": {"In": 31.04, "O": 60.71, "Sn": 5.89, "Zn": 2.36}, "method": "One cell of this glass, which learned potentials quenched from the melt and DFT then relaxed. One cell's values scatter about the glass's. Springs kept the hot anions from pairing. So fast a quench leaves more disorder than a real glass has, and the composition may really crystallise or unmix. VASP then calculated the cells in r²SCAN+rVV10 at one k-point, without spin. A cell counts as relaxed if no force is over 0.15 eV/Å. A learned potential proposes how the ions follow a strain or a field, and directions in which it slides are pinned. That can leave one cell's modulus a fifth too high. The moduli are Voigt's averages, an upper bound. Neighbours are counted within 1.32 times the cation's usual distance to its three nearest anions, and their means are over the cations. The mean bond length averages each kind of bond's median. The formation energy is from the elements' crystals and molecules, whose runs had their own cutoff and k-meshes, with no correction. The electrons' responses are plain r²SCAN's. ε∞ is from our DFT code, by perturbation theory on a 3×3×3 mesh, with the cells as VASP had relaxed them. The ions' part of κ is VASP's, with Born charges from a finite field at one k-point. The spectrum is VASP's, of independent electrons on a 3×3×3 mesh, with the empty bands raised by HSE06's shift. Tauc's line is fitted where α is 30,000 to 200,000 per cm, and no gap is given where it ends well below the cells' lowest transitions. The index is at 633 nm, from our DFT code's ε∞, with that spectrum's dispersion.", "check_against_measurements": {"summary": "Against measurements on dense films and bulk glasses of oxides and oxynitrides, this method's mean error, and its root-mean-square error in a change, were: density 1% low and 5% (45 cases); Young's modulus 18% low and 21% (29 cases); index 1% high and 3% (34 cases); dielectric constant κ 3% low and 37% (76 cases); Tauc gap 13% low and 23% (31 cases, and 1 with no value). Over amorphous materials of all sorts, they were 1% high and 2% for 50 bond lengths, and 1% high and 13% for 53 coordination numbers. No formation energy or thermal conductivity was compared. Those cases had ε∞ from VASP's finite field at one k-point, so the index and κ with our DFT code's ε∞ haven't been compared with measurements.", "properties": {"density": {"bar": "met", "least_change_taken_as_resolved": "12%"}, "Young's modulus": {"bar": "missed, with an error in a change of 21% (23% among films), against a bar of 11% and 64% for predicting no change", "least_change_taken_as_resolved": "26%"}, "refractive index": {"bar": "missed, with an error in a change of 4.1% among films, against a bar of 3.5% and 19% for predicting no change", "least_change_taken_as_resolved": "7%"}, "dielectric constant κ": {"bar": "missed, with an error in a change of 37% (45% among films), against a bar of 15% and 90% for predicting no change", "least_change_taken_as_resolved": "57%"}, "mean bond length": {"bar": "missed, with an error in a change of 2.7% among films, against a bar of 2% and 22% for predicting no change", "least_change_taken_as_resolved": "4%"}, "mean coordination number": {"bar": "missed, with an error in a change of 13% (15% among films), against a bar of 10% and 69% for predicting no change", "least_change_taken_as_resolved": "17%"}}}, "atoms_in_the_cell": {"In": 30, "O": 60, "Sn": 6, "Zn": 3}, "density_g_per_cm3": 7.024, "youngs_modulus_gpa": 134.485, "mean_coordination": 5.821, "mean_bond_length_angstrom": 2.153, "formation_energy_ev_per_atom": -1.781, "static_dielectric_constant": 16.566, "refractive_index": 2.262, "bulk_modulus_gpa": 124.875, "shear_modulus_gpa": 50.922, "electronic_dielectric_constant": 4.684, "hse06_gap_between_levels_at_gamma_ev": 1.875, "failures": [], "structure_from_the_learned_potential": {"cubic_cell_side_angstrom": 10.816, "positions_angstrom": {"In": [[1.664, 3.477, 2.252], [0.419, 5.224, 5.277], [8.336, 4.111, 6.282], [5.493, 5.377, 1.373], [5.652, 6.062, 8.76], [5.828, 1.915, 7.126], [8.0, 7.916, 10.091], [5.861, 6.444, 5.193], [8.827, 4.38, 2.525], [5.779, 8.482, 2.083], [6.256, 9.114, 7.411], [9.0, 10.631, 7.06], [9.938, 2.162, 0.124], [3.394, 4.405, 6.573], [4.213, 9.135, 10.234], [0.493, 8.446, 9.552], [3.033, 5.992, 3.724], [0.702, 2.29, 7.733], [6.523, 10.458, 4.437], [0.286, 5.266, 9.109], [7.195, 1.927, 1.89], [10.809, 6.883, 1.684], [8.86, 7.839, 4.137], [3.165, 10.699, 7.604], [0.773, 9.365, 5.711], [3.441, 3.242, 9.676], [2.729, 6.309, 0.174], [1.755, 9.433, 2.335], [9.391, 10.115, 1.85], [4.255, 0.971, 2.145]], "O": [[9.76, 6.922, 9.057], [2.716, 8.948, 6.487], [3.372, 2.412, 3.376], [2.513, 2.358, 0.623], [6.722, 3.051, 5.643], [8.732, 1.1, 3.099], [0.529, 0.103, 1.227], [3.247, 10.403, 0.922], [9.731, 3.633, 9.327], [1.742, 3.264, 5.885], [2.224, 9.713, 9.382], [10.517, 7.389, 5.444], [1.021, 5.339, 3.266], [6.418, 9.259, 0.144], [9.634, 8.545, 0.337], [5.172, 10.64, 8.709], [7.654, 9.234, 3.036], [5.637, 1.352, 0.561], [1.392, 0.634, 6.586], [6.663, 3.995, 2.583], [7.089, 2.085, 8.965], [2.173, 10.388, 4.197], [7.312, 7.411, 8.175], [8.389, 0.645, 0.487], [10.043, 5.241, 7.015], [9.595, 2.055, 6.631], [4.491, 4.783, 4.683], [4.106, 1.019, 6.027], [10.451, 3.267, 1.753], [0.838, 1.953, 3.732], [1.875, 6.831, 8.976], [8.982, 6.403, 2.515], [8.135, 3.339, 0.636], [9.515, 3.796, 4.485], [5.927, 1.448, 3.456], [4.484, 7.449, 0.694], [5.808, 6.683, 3.062], [7.912, 9.984, 8.782], [3.387, 5.019, 1.867], [2.261, 6.05, 5.837], [10.576, 8.704, 2.967], [7.007, 5.806, 10.551], [4.382, 5.031, 10.208], [7.185, 4.725, 7.961], [6.914, 0.214, 6.399], [7.924, 6.173, 5.483], [9.957, 10.604, 5.153], [4.85, 9.958, 3.168], [0.806, 5.396, 0.373], [4.688, 6.089, 6.937], [5.518, 8.607, 5.464], [2.853, 7.956, 3.379], [1.505, 8.029, 0.722], [2.79, 1.415, 8.967], [0.145, 1.136, 9.472], [10.471, 9.08, 7.638], [8.222, 8.754, 6.067], [4.675, 8.003, 8.584], [4.575, 3.36, 7.912], [1.774, 3.947, 8.51]], "Sn": [[9.164, 7.245, 7.082], [9.909, 1.732, 4.576], [7.774, 3.953, 9.626], [2.395, 1.496, 4.943], [1.82, 0.589, 10.545], [6.791, 0.34, 10.001]], "Zn": [[5.535, 3.27, 4.109], [3.72, 9.089, 4.703], [3.047, 7.275, 7.418]]}}, "structure_relaxed_by_dft": {"cubic_cell_side_angstrom": 10.79, "positions_angstrom": {"In": [[1.657, 3.484, 2.238], [0.407, 5.208, 5.263], [8.312, 4.093, 6.263], [5.49, 5.365, 1.379], [5.643, 6.053, 8.747], [5.814, 1.897, 7.107], [7.977, 7.893, 10.082], [5.843, 6.424, 5.187], [8.805, 4.375, 2.523], [5.75, 8.461, 2.085], [6.245, 9.094, 7.384], [8.991, 10.612, 7.052], [9.918, 2.14, 0.132], [3.376, 4.397, 6.573], [4.202, 9.113, 10.209], [0.488, 8.431, 9.528], [3.017, 5.982, 3.714], [0.698, 2.288, 7.718], [6.519, 10.449, 4.418], [0.294, 5.252, 9.08], [7.169, 1.936, 1.884], [10.774, 6.872, 1.671], [8.83, 7.815, 4.128], [3.155, 10.663, 7.579], [0.765, 9.326, 5.675], [3.457, 3.215, 9.663], [2.727, 6.281, 0.17], [1.755, 9.406, 2.326], [9.365, 10.093, 1.861], [4.235, 0.978, 2.143]], "O": [[9.738, 6.904, 9.05], [2.703, 8.92, 6.463], [3.361, 2.422, 3.37], [2.499, 2.346, 0.622], [6.7, 3.038, 5.625], [8.692, 1.093, 3.102], [0.517, 0.104, 1.221], [3.24, 10.378, 0.915], [9.727, 3.612, 9.299], [1.72, 3.259, 5.871], [2.216, 9.683, 9.355], [10.492, 7.363, 5.433], [0.999, 5.343, 3.25], [6.391, 9.249, 0.146], [9.614, 8.528, 0.35], [5.162, 10.635, 8.675], [7.63, 9.209, 3.02], [5.603, 1.373, 0.545], [1.384, 0.629, 6.568], [6.645, 3.991, 2.585], [7.081, 2.084, 8.941], [2.165, 10.367, 4.177], [7.295, 7.393, 8.157], [8.359, 0.64, 0.492], [10.019, 5.218, 7.011], [9.564, 2.052, 6.62], [4.464, 4.774, 4.681], [4.105, 0.995, 5.993], [10.421, 3.251, 1.755], [0.837, 1.947, 3.715], [1.877, 6.813, 8.954], [8.945, 6.396, 2.504], [8.117, 3.339, 0.632], [9.492, 3.79, 4.473], [5.909, 1.449, 3.443], [4.48, 7.419, 0.686], [5.802, 6.664, 3.063], [7.903, 9.958, 8.77], [3.377, 4.995, 1.861], [2.242, 6.04, 5.823], [10.558, 8.684, 2.979], [7.013, 5.803, 10.536], [4.395, 5.003, 10.19], [7.17, 4.718, 7.938], [6.914, 0.217, 6.377], [7.905, 6.152, 5.472], [9.928, 10.57, 5.133], [4.836, 9.946, 3.155], [0.801, 5.373, 0.373], [4.676, 6.073, 6.929], [5.51, 8.584, 5.444], [2.879, 7.944, 3.356], [1.512, 8.005, 0.714], [2.782, 1.407, 8.938], [0.138, 1.117, 9.439], [10.453, 9.057, 7.619], [8.2, 8.732, 6.053], [4.672, 7.996, 8.562], [4.566, 3.338, 7.891], [1.796, 3.94, 8.492]], "Sn": [[9.142, 7.221, 7.073], [9.885, 1.725, 4.562], [7.771, 3.942, 9.595], [2.388, 1.495, 4.931], [1.813, 0.584, 10.515], [6.771, 0.343, 9.976]], "Zn": [[5.5, 3.263, 4.1], [3.721, 9.084, 4.697], [3.035, 7.252, 7.393]]}}, "run_times": ["r²SCAN response to a field in our DFT code, 4 runs (99 to 102 atoms): 30 to 38 s each on one H100."]}